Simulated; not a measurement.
{"formula": "C14H14CdN4S2", "space_group": "P2_1/c", "property": "lattice thermal conductivity", "of": {"temperature_K": 600}, "method": {"name": "the phonons' Boltzmann equation with three-phonon, four-phonon and isotope scattering, and wave-like tunnelling between branches, on forces from r²SCAN+rVV10", "program": "The DFT code, phono3py 4.13 and FourPhonon 1.3, with our own scripts for the force constants", "known_error": "In our tests near 300 K, some in PBEsol, crystals that were too anharmonic for this method or had imaginary modes came out at 0.3 to 4 times the measured value."}, "notes": ["Wavevectors q are in the reciprocal axes of the conventional cell.", "The remaining notes are on the crystal's structure and ground state.", "The gap in r²SCAN+rVV10 is typically 20 to 30% too narrow, by our tests."], "caution": "Some of these results are doubtful; see the notes after them.", "values": {"conductivity_W_per_m_K": null}, "structure": {"cell": {"a": 5.779, "b": 17.145, "c": 8.402, "beta": 109.51}, "sites": [["Cd", "2a", 0, 0, 0], ["C", "4e", 0.0913, 0.1249, 0.2981], ["C", "4e", 0.2051, 0.1774, 0.425], ["C", "4e", 0.458, 0.1733, 0.5067], ["C", "4e", 0.4559, 0.0634, 0.328], ["C", "4e", 0.4524, 0.0915, 0.9075], ["C", "4e", 0.4171, 0.6137, 0.0436], ["C", "4e", 0.4105, 0.73, 0.8584], ["N", "4e", 0.2135, 0.0689, 0.2481], ["N", "4e", 0.3368, 0.5778, 0.5348], ["H", "4e", 0.0978, 0.2223, 0.4587], ["H", "4e", 0.1045, 0.6273, 0.2692], ["H", "4e", 0.2205, 0.6065, 0.9841], ["H", "4e", 0.3591, 0.7022, 0.7342], ["H", "4e", 0.2409, 0.7503, 0.376], ["H", "4e", 0.4752, 0.2195, 0.1417], ["H", "4e", 0.4492, 0.5174, 0.2137], ["S", "4e", 0.1617, 0.112, 0.8261]], "relaxed_in": "r²SCAN+rVV10", "starting_structure": "a measured one from the Crystallography Open Database"}, "ground_state": {"method": "r²SCAN+rVV10", "program": "dft", "energy_above_hull_meV_per_atom": 207, "magnetic_order": "none"}, "notes_on_the_results": {"notes": ["The conductivity isn't settled, since at 600 K the calculated widths of its phonons are on average 72.9% of their frequencies, counting none as over 100%, and we trust this perturbation theory only up to 8%. Without four-phonon scattering, whose calculated rates are unsure once they are so high, the mean width would be 19.4%. The fitted force constants give no imaginary phonon.", "Much of the heat would pass by tunnelling between modes, which this method overestimates in a crystal of weakly bound layers, chains or molecules. The solution itself came to 1.64 W/(m K), as a mean over directions. That and the figures below may be far off, and count as no values. In our tests, crystals that were too anharmonic mostly came out at 0.4 to 0.9 times their measured conductivities, but CuI at 4 times. The force constants were fitted to the forces in 70 randomly displaced supercells, with Born charges found by perturbation theory with r²SCAN.", "By direction, the solution came to 2.59 W/(m K) along a, 1.34 along b and 0.87 along c, and its principal values are 0.86, 1.34 and 2.71. The lowest lies 5° from c. The lowest isn't settled, since much of it is tunnelling between modes, which this method overestimates across weakly bound layers or chains. The middle principal value, 1.34, may be too high, since 100% of it is tunnelling between modes, which this method overestimates across weakly bound chains or molecules.", "The heat capacity is 2.35 MJ/(m³ K). In displacements as large as classical thermal motion's, the cubic forces are 19% of the harmonic ones. The strongest bonds set that figure, which says little of a loosely held atom. Over all the modes, most of which carry little heat, the phonons' widths are on average 72.9% of their frequencies, and would be 19.4% without four-phonon scattering. Four-phonon collisions make 49% of the scattering of those that carry the heat.", "Half of the heat is carried by phonons below 886 cm⁻¹, and nine tenths below 2137, in a spectrum that reaches 3184 and whose widest gap runs from 2141 to 3020. Half is carried by free paths of over 0.04 nm, in modes that hold 0.88% of the heat capacity. Half is carried by phonons that are faster than 0.35 km/s, and half by those that live longer than 0.26 ps. These medians follow whichever modes still carry the heat, so more scattering can raise them.", "By frequency, in steps of 500 cm⁻¹ from zero, the shares of the heat are 29, 24, 5, 1 and 42%. By branch, counted from the lowest at each wavevector, the first 6 carry 0, 1, 0, 0, 1 and 0%, and the other 204 together 97%.", "These are the 8 modes with the largest shares of the heat on this mesh of 45 wavevectors, each with its number of equivalent wavevectors, its frequency, speed and lifetime, and their joint share: branch 182 at q = (1/5, 1/3, 1/3), ×4, 2131 cm⁻¹, 0.94 km/s, 1.1 ps, 15.8%; branch 182 at q = (1/5, 0, 0), ×2, 2141 cm⁻¹, 0.35 km/s, 6.0 ps, 5.8%; branch 181 at q = (1/5, 0, −1/3), ×2, 2128 cm⁻¹, 0.95 km/s, 0.64 ps, 4.7%; branch 67 at q = (1/5, 0, 0), ×2, 472 cm⁻¹, 0.20 km/s, 1.4 ps, 2.8%; branch 180 at q = (1/5, 1/3, 1/3), ×4, 2122 cm⁻¹, 0.49 km/s, 0.47 ps, 1.9%; branch 182 at q = (1/5, 1/3, −1/3), ×4, 2130 cm⁻¹, 1.2 km/s, 0.06 ps, 1.6%; branch 7 at q = (1/5, 1/3, 1/3), ×4, 43 cm⁻¹, 0.68 km/s, 0.03 ps, 1.4%; branch 67 at q = (2/5, 1/3, 0), ×4, 470 cm⁻¹, 0.15 km/s, 0.67 ps, 1.4%. The modes nearest Γ also stand for the longer waves that the mesh misses, so their shares, and those of the lowest frequencies, depend on the mesh. The four-phonon rates are sampled at random, so the lifetime and share of a mode that is scattered mostly that way can be far off.", "It would be 3% higher without four-phonon scattering, the same with one isotope of each element, and the same by relaxation times. Tunnelling between modes gives 100% of it, or 1.6 W/(m K), which is left out of the shares of the heat above. In grains of 100 nm, whose walls scatter every phonon, it is 1.64 W/(m K), or 100% as much. That includes 1.6 W/(m K) of tunnelling, which was calculated again with the walls' scattering added to the modes' widths. Of the heat in those grains, tunnelling aside, half is carried below 886 cm⁻¹ and nine tenths below 2137, and the lowest three branches carry 2%. Tunnelling isn't calculated again for the mean values without four-phonon scattering and with one isotope of each element, but is held at 1.6 W/(m K).", "By the fitted force constants, the lowest optical mode at Γ is 14 cm⁻¹, with 34% of its kinetic energy on Cd, 31% on C, 17% on S and 15% on N; and the lowest mode of the waves that double the cell, at q = (0, 1/2, 0), is 10 cm⁻¹, with 36% of its kinetic energy on C, 30% on Cd, 16% on S and 14% on N. Under 40 cm⁻¹ the fit can be off by tens of cm⁻¹, and can hide a weak instability. A mode can be low because its atoms are heavy, so these shares needn't show which atom is held most loosely.", "At 600 K its phonons are strongly damped. Heat then also shifts their frequencies, which is left out, and can change the value by a third or more. The widths and the four-phonon share may be too high, and the conductivity too low, since the crystal has stiff bonds, with phonons up to 3184 cm⁻¹, and where such bonds swing, as in a molecular ion, this method can overstate four-phonon scattering. Hydrogen's zero-point motion is large, and its effect on the force constants is left out. In our test, r²SCAN gave LiH 1.5 times its measured conductivity, and NaH 3 times a pressed pellet's.", "In its harmonic spectrum, by frozen waves, a mode at Γ or on the zone's boundary is too soft, beside the calculation's noise, to be sure of its frequency or that it's real.", "The remaining notes are on the crystal's structure and ground state.", "Its volume ends 8% smaller than in the measured structure from which it began. The calculation leaves out thermal and zero-point expansion."]}, "run_times": {"this_property": ["Drawing of randomly displaced supercells: 14 s on 4 vCPUs (AMD EPYC).", "r²SCAN+rVV10 single point, 74 runs: from 8 s (210 atoms, 2 k-points) to 62 s (350 atoms, 3 k-points) on 16 vCPUs, summing to 31 min.", "r²SCAN DFPT permittivity and Born charges with their ground state (70 atoms, 12 k-points, further k-points of its own for the field's response): 35 s on 16 vCPUs (Intel Xeon).", "phono3py and FourPhonon, phonon Boltzmann transport with three-phonon scattering and randomly sampled four-phonon processes, after a fit of force constants to given forces (70 atoms, 45 three-phonon q-points): 54 min on 32 vCPUs (AMD EPYC).", "Together these used 38 vCPU-hours."]}}